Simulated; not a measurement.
{"formula": "Tl3Cr2USe6", "space_group": "C2/m", "property": "relaxed structure and formation energy", "method": {"name": "r²SCAN+rVV10", "program": "dft", "known_error": "On compounds of Pa to Cm in our tests, with or without rVV10, it missed over 50 measured formation enthalpies by 0.07 to 0.08 eV per atom and 147 volumes by 2.2% on average. Its competing phases and elements may have used any of our builds. Put on one zero, their energies agreed within 0.13 meV per atom in nine of ten, but about one magnetic run in fifty ended in another state."}, "notes": ["A learned potential took the relaxation's first steps, and DFT finished it. No distortion of lower symmetry was looked for, except any that an order of spins or orbitals brings, so the crystal may be unstable against one.", "The values with spin–orbit coupling rest on a further run, with no atom moved and the spins started along c. All the others leave it out. With Pa to Cm we haven't tested the coupling's effect on the formation energy against measurement, and it can differ much between functionals and between programs.", "The hull is built from a list of measured and predicted phases of these elements, in the same method. Most of those were relaxed by a learned potential and then loosely by DFT, which in a few left the potential's cell as it was.", "In our tests the cohesive energies of 22 transition metals missed by 0.4 eV per atom on average, and a compound carries its elements' errors in proportion.", "In our tests the cohesive energies of Th to Cm missed by up to 1 eV per atom.", "Without spin–orbit coupling, which lowers free atoms of Tl, Pb, Bi and Po, the cohesive energy is too high.", "The states at the Fermi level are averaged over about 0.1 eV.", "A label such as Tl1 counts that element's sites, in the structure's order.", "Our list of phases has no other structure of this formula, so none was compared.", "A partly filled 5f shell has several states in r²SCAN, and a calculation can end in one that is up to 0.1 eV per atom above the lowest, with another gap and another ranking of the magnetic orders.", "The moments on uranium are the spins alone, without the orbital moment, which opposes the spin and is usually as large or larger. The real moments on uranium, and their order, may be quite different, or they may vanish.", "Uranium has no stable isotope, so this crystal is radioactive.", "r²SCAN puts the filled 5f levels of uranium too high and the empty ones too low, which can close a gap, and then makes its magnetic order unreliable.", "Without a U, r²SCAN+rVV10 can turn an insulating sulfide or selenide with moments into a metal, as r²SCAN did GaV₄S₈ in our tests, though most such metals had no gap in HSE06 either.", "r²SCAN+rVV10 can give a metal moments that are too large, or that the real one lacks, and can choose the wrong order."], "values": {"formation_energy_eV_per_atom": -0.866, "energy_above_hull_meV_per_atom": 19, "cohesive_energy_eV_per_atom": 3.93, "band_gap_eV": 0.0, "states_at_fermi_level_per_eV_per_atom": 0.33, "unenhanced_sommerfeld_coefficient_mJ_per_K2_per_mol_of_atoms": 0.78, "density_g_per_cm3": 7.84, "volume_Å3_per_atom": 25.23, "magnetic_order": "ferromagnetic", "kind_of_order_is_decided_in_this_method": true, "net_moment_μB_per_formula_unit": 9.0, "formation_energy_with_spin_orbit_eV_per_atom": -0.834, "band_gap_with_spin_orbit_eV": 0.0, "states_at_fermi_level_with_spin_orbit_per_eV_per_atom": 0.36, "dimensions_of_bonding": 3, "is_polar": false, "nearest_neighbours_Å": {"Cr–Se": 2.59, "U–Se": 2.82, "Tl–Se": 3.2}, "neighbours": {"Tl1": "6 Se (2 at 3.20 and 4 at 3.33 Å)", "Tl2": "6 Se (2 at 3.20, 2 at 3.30 and 2 at 3.35 Å) and 1 Tl at 3.67 Å", "Cr": "6 Se (2 at 2.59, 2 at 2.62 and 2 at 2.63 Å) [CrSe₆ octahedron, angles 84 to 94°]", "U": "6 Se (2 at 2.82 and 4 at 2.84 Å) [USe₆ octahedron, angles 85 to 95°]", "Se1": "2 Cr at 2.59 Å, 1 U at 2.82 Å and 3 Tl (1 at 3.20 and 2 at 3.30 Å)", "Se2": "2 Cr at 2.62 and 2.63 Å, 1 U at 2.84 Å and 3 Tl (1 at 3.20, 1 at 3.33 and 1 at 3.35 Å)"}, "shortest_distances_of_other_pairs_Å": {"Cr–Cr": 3.87, "Cr–U": 3.87}, "lowest_mixture_of_other_formulas": [{"formula": "TlCrSe2", "space_group": "P-3m1", "share_of_atoms": 0.444, "formation_energy_eV_per_atom": -0.72, "structure_is_by_analogy": true}, {"formula": "CrUSe3", "space_group": "Cmcm", "share_of_atoms": 0.278, "formation_energy_eV_per_atom": -1.265, "structure_is_by_analogy": true}, {"formula": "Tl4USe4", "space_group": "C2/m", "share_of_atoms": 0.25, "formation_energy_eV_per_atom": -0.854, "structure_is_from": "Alexandria"}, {"formula": "Tl", "share_of_atoms": 0.028}], "energy_above_that_mixture_meV_per_atom": 19}, "structure": {"cell": {"a": 6.723, "b": 11.606, "c": 8.09, "beta": 106.4}, "sites": [["Tl", "2a", 0, 0, 0], ["Tl", "4g", 0, 0.3421, 0], ["Cr", "4h", 0, 0.1666, 0.5], ["U", "2d", 0, 0.5, 0.5], ["Se", "4i", 0.2035, 0, 0.6871], ["Se", "8j", 0.2446, 0.3202, 0.6932]], "relaxed_in": "r²SCAN+rVV10", "before_relaxation": {"source": "a calculated one from the Alexandria database", "space_group": "C2/m", "cell": {"a": 6.68, "b": 11.556, "c": 8.318, "beta": 105.8}, "sites": [["Tl", "2a", 0, 0, 0], ["Tl", "4g", 0, 0.339, 0], ["Cr", "4h", 0, 0.1667, 0.5], ["U", "2d", 0, 0.5, 0.5], ["Se", "4i", 0.2059, 0, 0.6844], ["Se", "8j", 0.2412, 0.3218, 0.6875]]}}, "notes_on_the_results": {"notes": ["Through its 6 Se, each Tl shares edges with 6 Tl, 4 Cr and 2 U, and corners with 4 Cr and 2 U. Through its 6 Se, Cr shares edges with 6 Tl, 3 Cr and 3 U, and corners with 6 Tl. Through its 6 Se, U shares edges with 6 Tl and 6 Cr, and corners with 6 Tl.", "The formation energy is relative to hcp Tl, antiferromagnetic bcc Cr, α-U and trigonal Se."]}, "run_times": {"relaxation_and_ground_state": ["The learned potential PET-OMat, first guess at the structure, which DFT may not use (12 atoms): 12 s on 4 vCPUs (AMD EPYC).", "r²SCAN+rVV10 single point (12 atoms, 30 k-points, spin-polarised): 21 s on 4 vCPUs (AMD EPYC).", "r²SCAN+rVV10 single point, 12 runs (spin-polarised, light settings): from 20 s (12 atoms, 160 k-points) to 2.3 min (48 atoms, 48 k-points) on 16 vCPUs, summing to 10 min.", "r²SCAN+rVV10 relaxation, 5 runs (spin-polarised): from 7.6 min (12 atoms, 384 k-points, 7 steps) to 44 min (48 atoms, 96 k-points, 5 steps) on 16 vCPUs, summing to 1.8 h.", "r²SCAN+rVV10 single point, 3 runs (24 atoms, 80 k-points, spin-polarised, light settings): 1.9 to 3.4 min each on 16 vCPUs (Intel Xeon), summing to 7.9 min.", "r²SCAN+rVV10 single point with band energies, 3 runs (12 atoms, 384 k-points, spin-polarised): from 75 s (bands at 15 k-points) to 2.5 min (bands at 226 k-points) on 16 vCPUs (Intel Xeon), summing to 5.7 min.", "r²SCAN+rVV10 single point with density of states (12 atoms, 63 k-points, 504-point k-mesh for the density of states, spin-polarised): 67 s on 16 vCPUs (Intel Xeon).", "r²SCAN+rVV10+SOC single point with density of states (12 atoms, 63 k-points, 504-point k-mesh for the density of states): 88 s on 16 vCPUs (AMD EPYC).", "Together these used 36 vCPU-hours."]}}